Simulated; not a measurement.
{"formula": "Mn2FeNi", "space_group": "P4mm", "property": "relaxed structure and formation energy", "method": {"name": "r²SCAN", "program": "dft", "known_error": "On magnetic metals in our tests, it missed measured formation enthalpies by 0.08 eV per atom and volumes by 2% on average. Its competing phases and elements may have used any of our builds. Put on one zero, their energies agreed within 0.13 meV per atom in nine of ten, but about one magnetic run in fifty ended in another state."}, "notes": ["A learned potential took the relaxation's first steps, and DFT finished it. No distortion of lower symmetry was looked for, except any that an order of spins or orbitals brings, so the crystal may be unstable against one.", "The hull is built from a list of measured and predicted phases of these elements, in the same method. Most of those were relaxed by a learned potential and then loosely by DFT, which in a few left the potential's cell as it was.", "In our tests the cohesive energies of 22 transition metals missed by 0.4 eV per atom on average, and a compound carries its elements' errors in proportion.", "The states at the Fermi level are averaged over about 0.1 eV.", "A label such as Mn1 counts that element's sites, in the structure's order.", "Our list of phases has no other structure of this formula, so none was compared.", "r²SCAN puts the magnetic metals Cr, Fe and Co too low in energy beside many of their compounds, so one that has been made can seem unstable, most of all where that element is among its competing phases. In our tests, the formation energies of CoSb, Co₂P, Zr₂Co, HfCo₂, FeGe, FeSi and Cr₃Si lay about 0.1 to 0.2 eV per atom above measured ones, but those of Pt's alloys with Cr or Fe (CrPt₃, FePt, FePt₃ and Fe₃Pt) lay about as far below.", "r²SCAN can give a metal moments that are too large, or that the real one lacks, and can choose the wrong order.", "r²SCAN's large moments on Mn made several metals' volumes over 5% too large in our tests."], "caution": "Some of these results are doubtful; see the notes after them.", "values": {"formation_energy_eV_per_atom": -0.089, "energy_above_hull_meV_per_atom": 58, "cohesive_energy_eV_per_atom": 4.03, "band_gap_eV": 0.0, "states_at_fermi_level_per_eV_per_atom": 0.4, "unenhanced_sommerfeld_coefficient_mJ_per_K2_per_mol_of_atoms": 0.93, "density_g_per_cm3": 7.31, "volume_Å3_per_atom": 12.74, "magnetic_order": "antiferromagnetic", "kind_of_order_is_decided_in_this_method": true, "net_moment_μB_per_formula_unit": 0.0, "dimensions_of_bonding": 3, "is_polar": true, "nearest_neighbours_Å": {"Fe–Ni": 2.46, "Mn–Ni": 2.55, "Mn–Fe": 2.6}, "neighbours": {"Mn1": "4 Ni at 2.55 Å and 8 Mn (4 at 2.71 and 4 at 2.73 Å) [cuboctahedron]", "Mn2": "4 Fe at 2.60 Å and 8 Mn (4 at 2.71 and 4 at 2.73 Å) [cuboctahedron]", "Fe": "4 Ni at 2.46 Å, 4 Mn at 2.60 Å and 4 Fe at 2.73 Å [cuboctahedron]", "Ni": "4 Fe at 2.46 Å, 4 Mn at 2.55 Å and 4 Ni at 2.73 Å [cuboctahedron]"}, "lowest_mixture_of_other_formulas": [{"formula": "Mn3Ni2", "space_group": "P4/mmm", "share_of_atoms": 0.625, "formation_energy_eV_per_atom": -0.235, "structure_is_by_analogy": true}, {"formula": "Fe", "share_of_atoms": 0.25}, {"formula": "Mn", "share_of_atoms": 0.125}], "energy_above_that_mixture_meV_per_atom": 58}, "structure": {"cell": {"a": 2.734, "c": 6.821}, "sites": [["Mn", "1a", 0, 0, 0], ["Mn", "1b", 0.5, 0.5, 0.2782], ["Fe", "1a", 0, 0, 0.5324], ["Ni", "1b", 0.5, 0.5, 0.7553]], "relaxed_in": "r²SCAN", "before_relaxation": {"source": "a calculated one from the Alexandria database", "space_group": "Pmm2", "cell": {"a": 2.527, "b": 3.564, "c": 5.055}, "sites": [["Mn", "1a", 0, 0, 0], ["Mn", "1d", 0.5, 0.5, 0.2522], ["Fe", "1a", 0, 0, 0.5045], ["Ni", "1d", 0.5, 0.5, 0.7464]]}}, "notes_on_the_results": {"notes": ["The crystal's relaxation moved far from the starting structure.", "The crystal's relaxation began in space group Pmm2 with 4 atoms in the primitive cell, and ended within 0.03 Å of the higher symmetry of space group P4mm.", "The formation energy is relative to antiferromagnetic δ-Mn (lower in r²SCAN than its usual form), ferromagnetic bcc Fe and ferromagnetic fcc Ni."]}, "run_times": {"relaxation_and_ground_state": ["The learned potential PET-OMat, first guess at the structure, which DFT may not use (4 atoms): 6 s on 4 vCPUs (AMD EPYC).", "r²SCAN single point, 26 runs (spin-polarised): from 7 s (4 atoms, 210 k-points) to 56 s (8 atoms, 400 k-points, light settings) on 4 vCPUs (Intel Xeon), summing to 11 min.", "r²SCAN single point, 13 runs (8 atoms, spin-polarised, light settings): from 9 s to 27 s (both of those: 432 k-points) on 16 vCPUs (Intel Xeon), summing to 3.0 min.", "r²SCAN relaxation, 10 runs (spin-polarised): from 9 s (8 atoms, 392 k-points, 2 steps) to 45 s (8 atoms, 360 k-points, 11 steps) on 16 vCPUs, summing to 3.9 min.", "r²SCAN relaxation, 2 runs (4 atoms, 726 k-points, spin-polarised): 18 s (2 steps) and 32 s (8 steps) on 4 vCPUs (Intel Xeon).", "r²SCAN single point with band energies (8 atoms, 900 k-points, bands at 213 k-points, spin-polarised): 20 s on 16 vCPUs (Intel Xeon).", "Together these used 2.7 vCPU-hours."]}}